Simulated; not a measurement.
{"layers_of": "CN", "formula": "CN", "series": "Only the coverage changes.", "face": "TiN(100)", "about": "Part of a network of reactions for the thermal atomic layer deposition of TiN on itself. The slab was cut from the crystal at rev-vdW-DF2's lattice (a = 4.230 Å), and is 6.4 Å thick, with its lowest 50% of atoms held and N and Ti outermost. In rev-vdW-DF2 it had the lowest surface energy of 6 endings with the film's own formula, of 6 low-index faces that aren't polar, each in its smallest cell. In rev-vdW-DF2's tests of this slab with Cl, CO and an adatom, a finer k-mesh than the energies' moved an energy of adsorption by up to 0.03 eV (1.4%), a wider cell (where the site was the same) by 0.010 eV (0.5%), and more held layers by 0.12 eV (6.2%), where the percentages are of those energies' mean size. Its low work function can bring the program's warning of density in the vacuum, but 7.5 Å more vacuum moved the energies of NH₃, NH₂ and Br by under 0.001 eV (0.1% of their binding). Vibrations are taken on a rigid slab, so by the reduced mass the stretch of a bond to one of its N, other than H's, can be a quarter or more too low.", "method": "Plane-wave PAW DFT in our DFT code. rev-vdW-DF2 made the structures and vibrations, from starts that learned potentials proposed, and r²SCAN+rVV10, optB88-vdW and RPBE are single points on those structures. optB88-vdW is close kin to rev-vdW-DF2, so their agreement shows little. RPBE has no dispersion, so it binds large fragments too weakly, to the slab and to each other. A star marks what is adsorbed. Energies are electronic, with no zero-point energy unless they say so. PET-MAD ran with D3 dispersion. The slab is Ti48N48, with its lowest 48 atoms held, in a cell of 1.07 nm² by 22.5 Å, with a dipole correction. Its k-mesh is 2×2 shifted for structures and 3×3 for energies, which are extrapolated from a Gaussian smearing of 0.2 eV. Each energy had a search for lower electronic states. rev-vdW-DF2's also tested for a magnet, and the other methods have spin only where it found one. Each layer is the lowest that was found with every copy whole and touching the slab, and with no atom of the slab over about 1.8 Å from its site. It has to repeat with the cell, so an order that doesn't fit is missed. Copies may not come within bonding distance, of about 1.25 single bonds, except by metal, Si or B atoms, or as bare P. Nothing here tests a layer against breaking up, or against a compound of the film.", "known_errors": ["Against 9 binding energies of H, O and small molecules on Ru, Rh and Ir, derived from measurements, the mean absolute error was 0.33 eV (29% of the mean size) in rev-vdW-DF2, 0.49 (43%) in r²SCAN+rVV10, 0.33 (29%) in optB88-vdW and 0.29 (25%) in RPBE. In rev-vdW-DF2, all of them were too strong. RPBE's error is mostly that of NH₃ and two alkanes, which it binds too weakly or not at all. In rev-vdW-DF2, 7 differences between them of over 0.2 eV (0.61 on average) were 25% off, and 100% had the right sign. So rev-vdW-DF2 missed our pass mark (0.2 eV and 25%, with differences under 50% off and 85% right in sign). Trends between faces are barely tested. No measured case had a halogen, a precursor or a large ligand, or was on Mo or a compound.", "Against the 7 densest layers seen in vacuum on Ru and Rh, the mean absolute error was 0.10 of a layer (17% of the mean size) in rev-vdW-DF2, 0.14 (23%) in r²SCAN+rVV10, 0.10 (17%) in optB88-vdW and 0.08 (14%) in RPBE. Ours end where one more molecule binds by under 30 kT, partly at assumed temperatures, and Cl's and Br's were 56% and 31% too dense in rev-vdW-DF2, though slow sticking may limit the measured ones. Against 2 measured falls of binding with coverage on Ru, the mean absolute error was 0.18 eV (41% of the mean size) in rev-vdW-DF2, 0.15 (34%) in r²SCAN+rVV10, 0.18 (40%) in optB88-vdW and 0.07 (16%) in RPBE. So rev-vdW-DF2 met our pass mark (20% in the layers, and 0.2 eV and 50% in the falls). No measured case was of a large ligand, or on Mo or a compound.", "For 42 random fragments and faces, a search twice as long from another seed differed by 0.010 eV a copy on average over 216 counts (4% of their mean change with coverage), and 0.24 at worst, where no atom of the slab had moved by over 0.8 Å. Where one had, it was 0.037 eV a copy on average over 69 counts (11% of their mean change with coverage), and 0.23 at worst.", "In 54 random cases with no spin in the narrower cells, VASP's r²SCAN+rVV10 gave the changes in a copy's mean energy with coverage within 0.011 eV of this program's on average (2.4% of their mean size), and 0.05 eV at worst."], "search": "At each count the learned potential PET-MAD began 64 to 96 relaxations, of ordered and random arrangements and of changes to the lowest. Another learned potential also ranked the lowest, with short anneals. DFT relaxed up to 5 of each count, and a lower one may exist.", "reaction": "CH4(g) + NH3(g) → CN* + 3.5 H2(g)", "how_to_read": "A further copy's energy is the mean for those added since the row before. Structures have z from the clean slab's highest atom. Only the last listed copy vibrates, with everything else still, and it needn't be a typical one.", "clean_face_in_rev-vdW-DF2": {"sides_Å": [[10.78, 0.0], [-4.15, 9.96]], "repeats_of_its_smallest_cell": 12, "work_function_eV": 3.17, "highest_atoms_Å": "Ti 2.91 7.05 -2.17; Ti 5.40 5.39 -2.17; Ti 7.89 3.73 -2.17; Ti -1.24 6.22 -2.17; Ti 1.25 4.56 -2.17; Ti 3.74 2.90 -2.17; Ti 6.23 1.24 -2.17; Ti 4.57 9.54 -2.17; Ti -0.40 2.08 -2.17; Ti 2.08 0.42 -2.17; Ti 0.42 8.71 -2.17; Ti 7.06 7.88 -2.17; N 2.50 9.13 -2.15; N 4.99 7.47 -2.14; N 7.48 5.81 -2.15; N -1.65 8.30 -2.14; N 0.84 6.64 -2.14; N 3.33 4.98 -2.15; N 5.82 3.32 -2.14; N 8.31 1.66 -2.14; N -0.82 4.15 -2.15; N 1.67 2.49 -2.15; N 4.16 0.83 -2.15; N 0.01 0.00 -2.14; Ti 2.50 9.13 -0.15; Ti 4.99 7.47 -0.15; Ti 7.48 5.81 -0.15; Ti -1.65 8.30 -0.15; Ti 0.84 6.64 -0.15; Ti 3.33 4.98 -0.15; Ti 5.82 3.32 -0.15; Ti 8.31 1.66 -0.15; Ti -0.82 4.15 -0.15; Ti 1.67 2.49 -0.15; Ti 4.16 0.83 -0.15; Ti 0.01 0.00 -0.15; N 2.91 7.05 0.00; N 5.40 5.39 0.00; N 7.89 3.73 0.00; N -1.23 6.22 0.00; N 1.25 4.56 0.00; N 3.74 2.90 0.00; N 6.23 1.24 0.00; N 4.57 9.54 0.00; N -0.41 2.07 0.00; N 2.08 0.41 0.00; N 0.42 8.71 0.00; N 7.06 7.88 0.00"}, "layers": [{"copies": 1, "per_nm²": 0.9, "each_further_copy_eV": {"rev-vdW-DF2": 2.32, "r²SCAN+rVV10": 2.45, "optB88-vdW": 2.1, "RPBE": 2.74, "range": "0.64 eV, 27% of their mean size (0.35 eV without RPBE)", "signs": "agree"}, "in_rev-vdW-DF2": {"copies_by_their_bonds": {"C to 2 Ti; N to 1 Ti": 1}, "bonds_to_the_slab_Å": {"C–Ti": "2.31 to 2.61", "N–Ti": "2.35"}, "mean_bader_charge_e": -0.79, "work_function_eV": 4.05, "largest_move_of_a_slab_atom_Å": 0.15, "the_last_copy's_wavenumbers_cm-1": "148 152 267 300 311 2003", "structure_Å": "C 4.30 6.44 1.95; N 3.67 5.49 2.27"}}, {"copies": 2, "per_nm²": 1.9, "each_further_copy_eV": {"rev-vdW-DF2": 2.48, "r²SCAN+rVV10": 2.63, "optB88-vdW": 2.26, "RPBE": 2.94, "range": "0.68 eV, 26% of their mean size (0.37 eV without RPBE)", "signs": "agree"}, "mean_of_all_copies_eV": {"rev-vdW-DF2": 2.4, "r²SCAN+rVV10": 2.54, "optB88-vdW": 2.18, "RPBE": 2.84}, "in_rev-vdW-DF2": {"copies_by_their_bonds": {"C to 2 Ti; N to 1 Ti": 2}, "bonds_to_the_slab_Å": {"C–Ti": "2.31 to 2.60", "N–Ti": "2.30"}, "to_the_nearest_other_copy_Å": "5.69", "mean_bader_charge_e": -0.76, "work_function_eV": 4.8, "largest_move_of_a_slab_atom_Å": 0.16, "the_last_copy's_wavenumbers_cm-1": "151 163 281 297 313 2003", "structure_Å": "C 4.30 6.44 1.94; N 3.66 5.48 2.23; C -0.68 9.75 1.94; N -1.31 8.79 2.23"}}, {"copies": 3, "per_nm²": 2.8, "each_further_copy_eV": {"rev-vdW-DF2": 2.62, "r²SCAN+rVV10": 2.79, "optB88-vdW": 2.4, "RPBE": 3.11, "range": "0.71 eV, 26% of their mean size (0.39 eV without RPBE)", "signs": "agree"}, "mean_of_all_copies_eV": {"rev-vdW-DF2": 2.47, "r²SCAN+rVV10": 2.62, "optB88-vdW": 2.26, "RPBE": 2.93}, "in_rev-vdW-DF2": {"copies_by_their_bonds": {"C to 2 Ti; N to 1 Ti": 3}, "bonds_to_the_slab_Å": {"C–Ti": "2.31 to 2.59", "N–Ti": "2.27"}, "to_the_nearest_other_copy_Å": "5.69", "mean_bader_charge_e": -0.74, "work_function_eV": 5.44, "largest_move_of_a_slab_atom_Å": 0.16, "the_last_copy's_wavenumbers_cm-1": "154 169 292 296 315 2005", "structure_Å": "C 4.30 6.43 1.93; N 3.66 5.47 2.20; C -0.68 9.75 1.93; N -1.32 8.79 2.20; C 9.27 3.11 1.93; N 8.64 2.15 2.20"}}, {"copies": 4, "per_nm²": 3.7, "each_further_copy_eV": {"rev-vdW-DF2": 2.76, "r²SCAN+rVV10": 2.94, "optB88-vdW": 2.54, "RPBE": 3.37, "range": "0.83 eV, 29% of their mean size (0.40 eV without RPBE)", "signs": "agree"}, "mean_of_all_copies_eV": {"rev-vdW-DF2": 2.55, "r²SCAN+rVV10": 2.7, "optB88-vdW": 2.33, "RPBE": 3.04}, "in_rev-vdW-DF2": {"copies_by_their_bonds": {"C to 2 Ti; N to 1 Ti": 4}, "bonds_to_the_slab_Å": {"C–Ti": "2.27 to 2.58", "N–Ti": "2.21 to 2.24"}, "to_the_nearest_other_copy_Å": "3.16 to 4.42", "mean_bader_charge_e": -0.71, "work_function_eV": 5.84, "largest_move_of_a_slab_atom_Å": 0.19, "the_last_copy's_wavenumbers_cm-1": "170 184 304 306 336 2004", "structure_Å": "C 4.36 4.28 1.92; N 5.32 3.63 2.18; C 7.55 0.64 1.90; N 6.90 -0.30 2.17; C 0.14 5.61 1.93; N -0.50 4.65 2.19; C 5.75 8.47 1.90; N 6.41 9.42 2.17"}}, {"copies": 5, "per_nm²": 4.7, "each_further_copy_eV": {"rev-vdW-DF2": 2.89, "r²SCAN+rVV10": 3.08, "optB88-vdW": 2.67, "RPBE": 3.53, "range": "0.86 eV, 28% of their mean size (0.41 eV without RPBE)", "signs": "agree"}, "mean_of_all_copies_eV": {"rev-vdW-DF2": 2.62, "r²SCAN+rVV10": 2.77, "optB88-vdW": 2.4, "RPBE": 3.14}, "in_rev-vdW-DF2": {"copies_by_their_bonds": {"C to 2 Ti; N to 1 Ti": 5}, "bonds_to_the_slab_Å": {"C–Ti": "2.27 to 2.57", "N–Ti": "2.19 to 2.22"}, "to_the_nearest_other_copy_Å": "3.15 to 3.86", "mean_bader_charge_e": -0.68, "work_function_eV": 6.18, "largest_move_of_a_slab_atom_Å": 0.21, "the_last_copy's_wavenumbers_cm-1": "183 193 311 319 340 2006", "structure_Å": "C 3.08 1.47 1.89; N 2.11 2.10 2.14; C 8.10 6.89 1.89; N 8.72 7.87 2.15; C 4.39 4.34 1.90; N 5.35 3.70 2.16; C 7.64 0.61 1.92; N 7.02 -0.36 2.18; C 0.18 5.58 1.90; N -0.46 4.63 2.17"}}, {"copies": 6, "per_nm²": 5.6, "each_further_copy_eV": {"rev-vdW-DF2": 2.98, "r²SCAN+rVV10": 3.15, "optB88-vdW": 2.76, "RPBE": 3.71, "range": "0.95 eV, 30% of their mean size (0.39 eV without RPBE)", "signs": "agree"}, "mean_of_all_copies_eV": {"rev-vdW-DF2": 2.68, "r²SCAN+rVV10": 2.84, "optB88-vdW": 2.46, "RPBE": 3.23}, "in_rev-vdW-DF2": {"copies_by_their_bonds": {"C to 2 Ti; N to 1 Ti": 6}, "bonds_to_the_slab_Å": {"C–Ti": "2.27 to 2.54", "N–Ti": "2.17 to 2.19"}, "to_the_nearest_other_copy_Å": "3.04 to 3.13", "mean_bader_charge_e": -0.66, "work_function_eV": 6.44, "largest_move_of_a_slab_atom_Å": 0.21, "the_last_copy's_wavenumbers_cm-1": "190 192 311 324 338 2009", "structure_Å": "C 5.94 8.90 1.86; N 5.33 7.92 2.12; C 4.40 4.33 1.89; N 5.36 3.69 2.14; C 3.09 1.48 1.88; N 2.13 2.11 2.14; C -2.60 6.85 1.85; N -1.97 7.82 2.13; C 0.20 5.57 1.89; N -0.45 4.62 2.15; C 7.56 0.67 1.89; N 6.89 -0.27 2.15"}}, {"copies": 7, "per_nm²": 6.5, "each_further_copy_eV": {"rev-vdW-DF2": 3.54, "r²SCAN+rVV10": 3.79, "optB88-vdW": 3.31, "RPBE": 4.01, "range": "0.70 eV, 19% of their mean size (0.48 eV without RPBE)", "signs": "agree"}, "mean_of_all_copies_eV": {"rev-vdW-DF2": 2.8, "r²SCAN+rVV10": 2.97, "optB88-vdW": 2.58, "RPBE": 3.35}, "in_rev-vdW-DF2": {"copies_by_their_bonds": {"C to 2 Ti; N to 1 Ti": 6, "C to 1 Ti": 1}, "bonds_to_the_slab_Å": {"C–Ti": "2.09 to 2.52", "N–Ti": "2.14 to 2.21"}, "to_the_nearest_other_copy_Å": "2.94 to 3.22", "mean_bader_charge_e": -0.62, "work_function_eV": 7.04, "largest_move_of_a_slab_atom_Å": 0.44, "the_last_copy_is_bonded": "C to 2 Ti; N to 1 Ti", "the_last_copy's_wavenumbers_cm-1": "199 202 328 332 351 2003", "structure_Å": "C 5.81 8.70 1.89; N 6.45 9.65 2.18; C 4.18 6.25 1.90; N 3.54 5.29 2.15; C 4.84 1.90 1.87; N 5.49 2.86 2.12; C 7.60 0.62 1.86; N 6.97 -0.35 2.13; C 1.68 2.51 2.14; N 1.67 2.49 3.32; C -0.09 5.18 1.87; N 0.54 6.16 2.12; C -2.34 7.24 1.86; N -2.99 6.29 2.13"}}, {"copies": 9, "per_nm²": 8.4, "each_further_copy_eV": {"rev-vdW-DF2": 3.48, "r²SCAN+rVV10": 3.74, "optB88-vdW": 3.23, "RPBE": 3.94, "range": "0.71 eV, 20% of their mean size (0.51 eV without RPBE)", "signs": "agree"}, "mean_of_all_copies_eV": {"rev-vdW-DF2": 2.95, "r²SCAN+rVV10": 3.14, "optB88-vdW": 2.73, "RPBE": 3.48}, "in_rev-vdW-DF2": {"copies_by_their_bonds": {"C to 2 Ti; N to 1 Ti": 6, "C to 1 Ti": 3}, "bonds_to_the_slab_Å": {"C–Ti": "2.09 to 2.43", "N–Ti": "2.16"}, "to_the_nearest_other_copy_Å": "2.98 to 3.33", "mean_bader_charge_e": -0.57, "work_function_eV": 7.9, "largest_move_of_a_slab_atom_Å": 0.5, "the_last_copy_is_bonded": "C to 2 Ti; N to 1 Ti", "the_last_copy's_wavenumbers_cm-1": "181 247 302 341 405 2025", "structure_Å": "C 4.99 7.46 2.11; N 5.00 7.46 3.28; C -0.81 4.14 2.11; N -0.80 4.14 3.28; C 7.47 0.41 1.94; N 8.12 1.38 2.15; C 0.84 1.25 1.94; N 0.20 0.28 2.15; C 6.65 4.57 1.94; N 6.01 3.60 2.15; C 1.67 7.89 1.94; N 1.03 6.92 2.15; C 2.49 3.73 1.94; N 3.14 4.69 2.15; C 4.16 0.83 2.11; N 4.17 0.82 3.28; C -2.48 7.04 1.94; N -1.84 8.01 2.15"}}, {"copies": 11, "per_nm²": 10.2, "each_further_copy_eV": {"rev-vdW-DF2": 4.79, "r²SCAN+rVV10": 5.01, "optB88-vdW": 4.47, "RPBE": 5.37, "range": "0.90 eV, 18% of their mean size (0.54 eV without RPBE)", "signs": "agree"}, "mean_of_all_copies_eV": {"rev-vdW-DF2": 3.28, "r²SCAN+rVV10": 3.48, "optB88-vdW": 3.04, "RPBE": 3.82}, "in_rev-vdW-DF2": {"copies_by_their_bonds": {"N to 1 Ti": 7, "C to 2 Ti; N to 1 Ti": 3, "C to 1 Ti": 1}, "bonds_to_the_slab_Å": {"C–Ti": "2.05 to 2.42", "N–Ti": "1.90 to 2.19"}, "to_the_nearest_other_copy_Å": "2.46 to 3.08", "mean_bader_charge_e": -0.51, "work_function_eV": 8.69, "largest_move_of_a_slab_atom_Å": 0.72, "the_last_copy_is_bonded": "C to 1 Ti", "the_last_copy's_wavenumbers_cm-1": "83 113 232 251 366 2112", "structure_Å": "C 1.42 2.66 3.23; N 1.58 2.55 2.04; C 2.68 9.00 3.24; N 2.55 9.09 2.05; C 6.71 4.40 2.01; N 5.98 3.48 2.16; C 3.48 4.97 3.23; N 3.40 4.98 2.03; C 8.30 1.64 3.22; N 8.30 1.66 2.03; C -2.31 7.05 2.01; N -1.74 8.08 2.16; C 10.86 -0.14 3.23; N 10.82 -0.06 2.03; C 0.85 6.65 3.22; N 0.83 6.64 2.03; C -1.34 4.49 3.14; N -1.00 4.27 2.01; C 6.04 6.76 1.90; N 5.08 7.40 2.16; C 4.14 0.84 2.14; N 4.13 0.85 3.31"}}, {"copies": 12, "per_nm²": 11.2, "each_further_copy_eV": {"rev-vdW-DF2": 5.47, "r²SCAN+rVV10": 5.78, "optB88-vdW": 5.07, "RPBE": 6.07, "range": "1.00 eV, 18% of their mean size (0.71 eV without RPBE)", "signs": "agree"}, "mean_of_all_copies_eV": {"rev-vdW-DF2": 3.47, "r²SCAN+rVV10": 3.67, "optB88-vdW": 3.21, "RPBE": 4.01}, "in_rev-vdW-DF2": {"copies_by_their_bonds": {"N to 1 Ti": 12}, "bonds_to_the_slab_Å": {"N–Ti": "1.91"}, "to_the_nearest_other_copy_Å": "2.99", "mean_bader_charge_e": -0.48, "work_function_eV": 9.0, "largest_move_of_a_slab_atom_Å": 0.27, "the_last_copy's_wavenumbers_cm-1": "90 90 218 219 416 1873", "structure_Å": "C 0.84 6.64 3.23; N 0.84 6.64 2.03; C 8.30 1.66 3.23; N 8.31 1.66 2.03; C 4.99 7.47 3.23; N 4.99 7.47 2.03; C 3.33 4.98 3.23; N 3.33 4.98 2.03; C -1.65 8.30 3.23; N -1.65 8.30 2.03; C 0.01 0.00 3.23; N 0.01 0.00 2.03; C 5.82 3.32 3.23; N 5.82 3.32 2.03; C 1.67 2.49 3.23; N 1.67 2.49 2.03; C 7.47 5.81 3.23; N 7.48 5.81 2.03; C -0.82 4.15 3.23; N -0.82 4.15 2.03; C 2.50 9.13 3.23; N 2.50 9.13 2.03; C 4.16 0.83 3.23; N 4.16 0.83 2.03"}}], "denser_layers": "With 13 copies PET-MAD's relaxations left no such layer: two copies came within bonding distance (32 starts). DFT didn't try that count. So the last row is where the search ended, and a real layer may saturate before or after it.", "whether_the_methods_agree_on_further_copies": {"margin_eV": 0.05, "on_each_member's_sign": {"agree": 10, "disagree": 0}, "on_each_pair's_order": {"agree": 45, "disagree": 0}}, "run_times": ["a search for a fragment's layers with the learned potential PET-MAD (124 atoms): 3,098 s on 16 vCPUs (Intel Xeon).", "anneals by molecular dynamics, and relaxations with a learned potential, and not DFT, 10 runs (98 to 120 atoms): 88 to 139 s each on one shared H100.", "relaxations with a learned potential, and not DFT, 10 runs (98 to 120 atoms): 1 to 2 s each on one shared H100.", "rev-vdW-DF2 relaxation of a slab in our DFT code, 42 runs (96 to 120 atoms): 41 to 227 s each on 16 vCPUs (AMD EPYC, Intel Xeon).", "rev-vdW-DF2 single point on a slab in our DFT code, with a search for lower electronic states, 12 runs (96 to 120 atoms): 50 to 970 s each on 16 vCPUs (AMD EPYC, Intel Xeon).", "r²SCAN+rVV10 single point on a slab in our DFT code, with a search for lower electronic states, 11 runs (96 to 120 atoms): 122 to 436 s each on 16 vCPUs (AMD EPYC, Intel Xeon).", "optB88-vdW single point on a slab in our DFT code, with a search for lower electronic states, 11 runs (96 to 120 atoms): 50 to 216 s each on 16 vCPUs (AMD EPYC, Intel Xeon).", "RPBE single point on a slab in our DFT code, with a search for lower electronic states, 11 runs (96 to 120 atoms): 46 to 115 s each on 16 vCPUs (AMD EPYC, Intel Xeon).", "rev-vdW-DF2 force constants of an adsorbate by finite differences in our DFT code, 10 runs (98 to 120 atoms): 152 to 424 s each on 16 vCPUs (AMD EPYC, Intel Xeon)."]}